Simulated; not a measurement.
{"material": "amorphous SiO₂/largely crystalline HfO₂ with an oxide layer of 50% Ba and 50% Dy", "family": "dipole layers between amorphous silica and largely crystalline hafnia", "design": {"dopant": "Dy", "codopant": "Ba", "share": 50}, "added_cations_1e14_per_cm2": {"Ba": 3.63, "Dy": 3.63}, "method": "Learned potentials made this structure. NEP89 quenched the two films, and PET-MAD relaxed them, and then, with every mass set to 25 u, melted the middle of the stack at 5000 K, held it at 3200 K for 4.5 ps, cooled it to 1400 K in 9 ps and then to 100 K, and relaxed it. r²SCAN in our DFT code at 500 eV (PAW, Γ point, dipole correction) then relaxed it for up to 12 steps, towards 0.12 eV/Å. Atoms tagged 0 stayed where the potentials put them, and those tagged 2 moved as one body. The undoped stacks' and crystalline oxides' values were calculated beforehand in our DFT code, with the same PAW files. A threshold shift is the vacuum step of a blank, which is the same stack with a layer of HfO₂, less this stack's. The learned potential is poor for open 4f shells, so it melted Y in place of Dy, and only the DFT relaxation tells the two apart. There Dy is trivalent, with its 4f electrons held in the core, so their levels are left out of the gap.", "check_against_measurements": "This method missed its check: for six elements, differences between mean shifts were 0.32 V off, where 0.25 was allowed and predicting no change gives 0.44. That supports a large change's direction, and not its size. The other quantities are unchecked. No measured shift was compared for Ba. Measured with Dy alone, in other stacks: about −0.25 V from a 1 nm cap, of which an unknown share reached the interface (Van Elshocht et al., Journal of Vacuum Science and Technology B 27, 209, 2009).", "limits": "There is no silicon channel, gate metal or fixed charge, and the layer was put at the interface by hand. The potentials have no explicit long-range electrostatics. PET-MAD's energies favour large dipoles more than r²SCAN's do, so it probably exaggerates differences between layers. The slab's free faces can set its gap. The melt's height is fixed by an assumed volume for each oxide, which the added thickness mostly repeats.", "note": "This is one small glass. Its step scatters from glass to glass by 0.6 to 1.2 V, depending on the layer, so only the mean of many is a prediction. A state's shares are as our DFT code divides it among the atoms, and another division would give other shares.", "caution": "Some of these results are doubtful; see the notes after them.", "zero_of_the_shifts": "The blank only adds HfO₂ to HfO₂, which should shift nothing, yet its vacuum step lies 0.26 ± 0.05 V from that of the stack with no layer, for an unknown cause. So the zero of these shifts is unsure by about that much, and those from the blank were mostly more negative than the measured ones.", "threshold_shift_of_all_cells_V": {"mean": -0.98, "standard_error": 0.08, "cells": 128, "mean_from_the_stack_with_no_layer": -0.715}, "r2SCAN": {"vacuum_step_hafnia_less_silica_eV": -1.15, "slab_gap_eV": 3.611, "highest_filled_state_shares": {"O": 0.92, "Si": 0.0, "Hf": 0.01, "Ba": 0.04, "Dy": 0.03}, "lowest_empty_state_shares": {"O": 0.4, "Si": 0.0, "Hf": 0.6, "Ba": 0.0, "Dy": 0.0}, "threshold_shift_V": -0.54, "largest_force_left_eV_per_angstrom": 0.056, "dopants": {"Ba": {"effective_coordination_number": 5.12, "oxygen_bond_angstrom": 2.702, "share_of_its_oxygens_on_Si": 0.5, "share_of_its_oxygens_on_Hf": 0.55}, "Dy": {"effective_coordination_number": 5.56, "oxygen_bond_angstrom": 2.256, "share_of_its_oxygens_on_Si": 0.32, "share_of_its_oxygens_on_Hf": 0.64}}, "Si_O_Si_bridges": 43, "oxygens_on_one_Si": 10, "O_O_bonds": 0}, "structure_from_the_learned_potentials": {"cell_angstrom": [10.5, 10.5, 29.0], "elements": "O O O O O O O O O Si O O Si Si O Si Si Si O O O O O O O Si O O O O O Si O O O O O O O O O O Si Si Si O Si O O O Si O O O Si Si O O Si Si Si O Si O Si Si O O Si O Si Si O Hf O O O O O O O Hf Hf O O O Hf Hf O Hf O O O Hf Hf O Hf O O O Hf O O O O O O Hf O O O O Hf O O Hf O Hf Hf O O O O Hf O Hf O O O O O Hf O Hf Hf O Hf Hf O Hf O Hf O O O O O Ba Dy Ba Dy O O Ba O O O Ba Dy Dy O O", "tags": "100100010010101110101101110110001101111000110010000000101110111110110000222121121221112121122211111112121211212221111122122112111222221221222122111111111111111111", "positions_angstrom": [[2.63, 2.186, 10.4], [7.977, 2.748, 6.782], [0.426, 9.484, 7.365], [1.584, 8.965, 11.191], [2.584, 2.646, 5.655], [4.185, 0.449, 6.116], [9.515, 9.741, 5.178], [1.593, 5.78, 9.764], [2.039, 4.202, 7.681], [7.746, 1.691, 7.978], [10.01, 10.247, 12.105], [6.371, 1.012, 7.521], [2.301, 0.993, 9.388], [0.568, 9.525, 5.738], [6.327, 3.996, 13.496], [5.272, 4.898, 9.592], [1.217, 5.914, 11.331], [9.56, 9.828, 8.152], [6.058, 9.993, 10.219], [1.297, 8.131, 5.241], [8.445, 6.327, 9.963], [3.498, 10.462, 9.636], [8.597, 4.931, 5.541], [8.179, 7.905, 12.338], [7.361, 1.863, 9.606], [2.53, 2.829, 13.776], [0.085, 3.268, 6.153], [8.193, 5.291, 12.248], [5.736, 5.44, 11.077], [8.351, 9.051, 7.397], [9.152, 0.88, 7.982], [5.559, 10.349, 6.774], [3.548, 3.262, 12.533], [10.407, 6.877, 11.569], [2.138, 6.81, 7.417], [0.837, 0.56, 9.883], [9.686, 9.238, 9.674], [5.194, 1.559, 11.422], [0.876, 4.575, 12.054], [9.245, 4.48, 8.125], [2.243, 1.184, 7.807], [7.773, 6.522, 7.492], [8.783, 6.709, 11.511], [3.004, 8.238, 11.677], [9.147, 3.828, 6.617], [1.614, 5.299, 5.358], [3.992, 2.64, 11.122], [8.038, 7.598, 5.155], [1.598, 0.23, 5.405], [6.657, 4.666, 8.752], [1.607, 3.85, 6.163], [4.051, 5.562, 8.675], [10.165, 6.702, 6.521], [6.602, 9.758, 5.634], [6.543, 0.952, 10.697], [1.216, 6.734, 6.082], [9.025, 1.709, 13.655], [6.059, 6.57, 13.395], [4.707, 9.421, 9.541], [2.69, 1.112, 6.238], [6.519, 5.302, 12.532], [2.49, 6.707, 12.031], [8.708, 0.308, 12.946], [4.092, 8.189, 10.423], [0.281, 9.816, 10.739], [8.066, 5.465, 8.672], [4.672, 3.467, 9.939], [7.468, 0.607, 11.965], [8.619, 6.443, 6.119], [5.19, 9.317, 8.006], [2.451, 5.576, 8.429], [8.099, 9.102, 5.785], [5.748, 4.001, 22.027], [4.278, 7.502, 23.415], [2.982, 2.255, 23.79], [2.298, 5.73, 20.041], [5.424, 9.251, 23.84], [6.961, 5.834, 20.162], [7.431, 2.254, 20.026], [8.277, 4.003, 21.837], [7.378, 4.185, 17.901], [6.864, 5.751, 22.318], [1.613, 2.254, 22.315], [1.852, 2.214, 20.224], [10.114, 3.641, 19.227], [9.282, 6.056, 19.086], [1.615, 9.253, 22.312], [6.962, 3.919, 15.454], [0.176, 2.251, 23.841], [3.192, 0.47, 19.726], [4.236, 9.317, 19.226], [2.983, 9.256, 23.787], [2.981, 5.757, 23.788], [4.278, 0.501, 23.417], [8.351, 4.264, 19.668], [1.933, 0.557, 18.124], [3.248, 3.875, 19.735], [4.526, 0.755, 17.096], [8.855, 4.202, 15.107], [1.544, 7.793, 17.935], [5.574, 9.312, 17.623], [3.028, 7.503, 21.83], [1.805, 9.279, 20.153], [5.422, 5.751, 23.84], [9.488, 9.071, 19.392], [8.232, 5.754, 23.794], [4.397, 2.041, 19.65], [3.381, 2.4, 16.396], [0.498, 4.004, 22.028], [7.058, 9.267, 20.31], [0.499, 7.504, 22.027], [0.176, 9.253, 23.84], [9.528, 7.503, 23.42], [6.99, 0.167, 18.127], [6.939, 7.739, 18.148], [5.986, 5.898, 18.042], [4.326, 7.081, 17.962], [0.538, 9.521, 18.152], [4.276, 4.001, 23.418], [8.278, 0.503, 21.836], [10.434, 9.827, 16.338], [8.234, 2.255, 23.795], [8.279, 7.502, 21.836], [0.699, 2.29, 18.376], [2.422, 3.45, 17.916], [6.865, 2.253, 22.32], [5.001, 3.429, 16.428], [9.725, 0.892, 18.466], [7.225, 2.034, 16.083], [3.027, 0.503, 21.831], [5.75, 0.503, 22.028], [9.53, 0.502, 23.419], [0.499, 0.503, 22.024], [1.613, 5.755, 22.314], [2.89, 7.578, 19.385], [5.424, 2.252, 23.845], [6.866, 9.253, 22.317], [8.226, 0.316, 19.705], [5.752, 7.502, 22.027], [9.528, 4.002, 23.422], [8.233, 9.255, 23.793], [8.195, 7.556, 19.729], [3.025, 4.003, 21.833], [0.175, 5.753, 23.842], [4.904, 4.528, 19.004], [6.341, 5.819, 16.06], [9.532, 7.076, 15.139], [10.454, 5.43, 16.846], [7.607, 7.699, 14.585], [4.044, 6.314, 14.822], [9.209, 1.158, 15.899], [5.781, 8.789, 15.744], [1.06, 2.378, 13.448], [5.265, 0.102, 13.992], [3.27, 1.547, 14.556], [3.516, 8.837, 13.057], [2.671, 3.943, 14.977], [0.547, 8.667, 14.135], [9.859, 3.674, 13.263], [6.055, 2.257, 18.103], [0.3, 2.51, 16.482], [8.349, 9.878, 14.219]]}, "structure_after_r2SCAN": {"cell_angstrom": [10.5, 10.5, 29.0], "elements": "O O O O O O O O O Si O O Si Si O Si Si Si O O O O O O O Si O O O O O Si O O O O O O O O O O Si Si Si O Si O O O Si O O O Si Si O O Si Si Si O Si O Si Si O O Si O Si Si O Hf O O O O O O O Hf Hf O O O Hf Hf O Hf O O O Hf Hf O Hf O O O Hf O O O O O O Hf O O O O Hf O O Hf O Hf Hf O O O O Hf O Hf O O O O O Hf O Hf Hf O Hf Hf O Hf O Hf O O O O O Ba Dy Ba Dy O O Ba O O O Ba Dy Dy O O", "tags": "100100010010101110101101110110001101111000110010000000101110111110110000222121121221112121122211111112121211212221111122122112111222221221222122111111111111111111", "positions_angstrom": [[2.649, 2.178, 10.405], [7.977, 2.748, 6.782], [0.426, 9.484, 7.365], [1.658, 8.955, 11.12], [2.584, 2.646, 5.655], [4.185, 0.449, 6.116], [9.515, 9.741, 5.178], [1.601, 5.774, 9.762], [2.039, 4.202, 7.681], [7.746, 1.691, 7.978], [10.053, 10.132, 12.08], [6.371, 1.012, 7.521], [2.32, 0.989, 9.39], [0.568, 9.525, 5.738], [6.479, 3.881, 13.362], [5.261, 4.858, 9.554], [1.264, 5.952, 11.33], [9.56, 9.828, 8.152], [6.101, 10.02, 10.204], [1.297, 8.131, 5.241], [8.473, 6.368, 9.917], [3.531, 10.472, 9.638], [8.597, 4.931, 5.541], [8.19, 7.892, 12.293], [7.39, 1.893, 9.602], [2.63, 2.908, 13.637], [0.085, 3.268, 6.153], [8.242, 5.27, 12.141], [5.712, 5.35, 11.047], [8.351, 9.051, 7.397], [9.152, 0.88, 7.982], [5.559, 10.349, 6.774], [3.634, 3.412, 12.407], [10.44, 6.902, 11.522], [2.138, 6.81, 7.417], [0.851, 0.556, 9.881], [9.712, 9.216, 9.655], [5.243, 1.592, 11.409], [0.967, 4.632, 12.094], [9.245, 4.48, 8.125], [2.243, 1.184, 7.807], [7.773, 6.522, 7.492], [8.817, 6.71, 11.469], [3.075, 8.254, 11.645], [9.147, 3.828, 6.617], [1.614, 5.299, 5.358], [4.041, 2.66, 11.052], [8.038, 7.598, 5.155], [1.598, 0.23, 5.405], [6.657, 4.666, 8.752], [1.607, 3.85, 6.163], [4.051, 5.562, 8.675], [10.165, 6.702, 6.521], [6.602, 9.758, 5.634], [6.587, 0.972, 10.696], [1.216, 6.734, 6.082], [9.207, 1.578, 13.618], [6.118, 6.479, 13.329], [4.746, 9.437, 9.542], [2.69, 1.112, 6.238], [6.571, 5.227, 12.45], [2.54, 6.74, 12.011], [8.765, 0.213, 12.918], [4.166, 8.185, 10.406], [0.328, 9.775, 10.704], [8.066, 5.465, 8.672], [4.69, 3.388, 9.784], [7.544, 0.621, 11.939], [8.619, 6.443, 6.119], [5.19, 9.317, 8.006], [2.451, 5.576, 8.429], [8.099, 9.102, 5.785], [6.02, 4.001, 21.791], [4.551, 7.502, 23.178], [3.255, 2.255, 23.554], [2.534, 5.736, 19.828], [5.697, 9.251, 23.604], [7.22, 5.837, 19.928], [7.672, 2.247, 19.801], [8.55, 4.003, 21.601], [7.599, 4.163, 17.683], [7.137, 5.751, 22.082], [1.886, 2.254, 22.079], [2.085, 2.202, 19.991], [10.354, 3.638, 19.012], [9.518, 6.038, 18.827], [1.888, 9.253, 22.076], [7.142, 3.905, 15.305], [0.448, 2.251, 23.605], [3.427, 0.484, 19.485], [4.48, 9.32, 19.05], [3.256, 9.256, 23.551], [3.254, 5.757, 23.552], [4.55, 0.501, 23.181], [8.596, 4.251, 19.437], [2.175, 0.568, 17.869], [3.471, 3.882, 19.506], [4.751, 0.755, 16.926], [9.023, 4.203, 14.903], [1.83, 7.801, 17.694], [5.821, 9.292, 17.482], [3.301, 7.503, 21.594], [2.049, 9.289, 19.915], [5.695, 5.751, 23.604], [9.752, 9.062, 19.202], [8.505, 5.754, 23.558], [4.622, 2.052, 19.455], [3.591, 2.396, 16.212], [0.77, 4.004, 21.792], [7.299, 9.256, 20.062], [0.772, 7.504, 21.791], [0.449, 9.253, 23.604], [9.801, 7.503, 23.184], [7.274, 0.172, 17.872], [7.212, 7.739, 17.916], [6.24, 5.891, 17.875], [4.588, 7.083, 17.806], [0.797, 9.51, 17.958], [4.549, 4.0, 23.182], [8.551, 0.503, 21.599], [10.638, 9.781, 16.167], [8.507, 2.255, 23.559], [8.552, 7.502, 21.6], [0.917, 2.284, 18.147], [2.623, 3.461, 17.699], [7.138, 2.253, 22.084], [5.187, 3.449, 16.247], [9.984, 0.862, 18.282], [7.378, 2.027, 15.909], [3.3, 0.503, 21.595], [6.022, 0.503, 21.792], [9.803, 0.501, 23.182], [0.772, 0.503, 21.788], [1.886, 5.754, 22.078], [3.134, 7.58, 19.179], [5.697, 2.252, 23.608], [7.138, 9.252, 22.081], [8.467, 0.305, 19.48], [6.024, 7.502, 21.791], [9.8, 4.002, 23.185], [8.506, 9.255, 23.557], [8.475, 7.55, 19.493], [3.298, 4.003, 21.597], [0.448, 5.753, 23.606], [5.141, 4.51, 18.803], [6.558, 5.828, 15.898], [9.657, 7.053, 15.023], [10.694, 5.351, 16.576], [7.692, 7.613, 14.524], [4.15, 6.402, 14.83], [9.337, 1.07, 15.826], [5.854, 8.725, 15.616], [1.201, 2.356, 13.281], [5.41, 0.091, 13.929], [3.453, 1.636, 14.359], [3.579, 8.868, 13.018], [2.751, 3.987, 14.866], [0.688, 8.589, 14.019], [9.923, 3.553, 13.082], [6.266, 2.258, 17.916], [0.426, 2.486, 16.284], [8.352, 9.811, 14.189]]}, "notes_on_the_results": {"known_limit": "Where our DFT code holds a lanthanide's 4f shell in the core, it uses pslibrary's PAW files with an added f projector. That projector was set by agreement with VASP, so a repeat in VASP isn't wholly independent. "}, "run_times": ["melt and quench of 2 cells with the learned potential PET-MAD, 64 runs (162 atoms): 2,044 to 5,319 s each on 4 vCPUs (AMD EPYC, Intel Xeon).", "r²SCAN relaxation in our DFT code, 128 runs (162 atoms): 120 to 1,355 s each on 16 vCPUs (AMD EPYC, Intel Xeon).", "HSE06 single point in our DFT code, 4 runs (162 atoms): 487 to 841 s each on 16 vCPUs (AMD EPYC)."]}